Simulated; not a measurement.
{"formula": "Mg5Au2In2", "space_group": "Cmce", "property": "orbital make-up of the electronic states", "method": {"name": "r²SCAN, with Löwdin's projections of the states", "program": "our DFT code", "known_error": "In our tests on 61 crystals, our DFT code and VASP agreed within 0.05 eV on a centre and 1 point on a share nine times in ten, but another choice of orbitals often changes a share by 10 to 60% of itself, and typically moves a centre by 0.1 eV, or by 0.3 for an early metal's d and 0.7 for a metal's p."}, "notes": ["Our DFT code projects the states on free atoms' orbitals, made orthogonal by Löwdin's method, and our own script averages over energy, so counts and shares are approximate.", "A shell's centre is the mean energy of the middle 80% of its filled states, over all its element's atoms, and its marks are the means around their 10% and 90% points. Its count includes its share of the bonds, so a formally empty shell has one too.", "Energies are from the Fermi level, and states are counted down to −12 eV, or −17 for In 5s and In 5p. A shell may have gaps between its marks, so its centre is a mean and needn't be a level. Weight in a distant band can pull a mark far out, and the centre too.", "Densities of states are of both spins, and are converged to about 5%, except beside narrow peaks and in dips. Those at the Fermi level are averaged over about 0.1 eV, so beside a steep edge they take in its tail.", "These states are calculated without spin–orbit coupling, which would split Au 5d and In 5p."], "caution": "Some of these results are doubtful; see the notes after them.", "values": {"filled_shells": {"Au 5d": {"electrons_per_atom": 9.8, "centre_eV": -5.21, "lower_mark_eV": -6.1, "upper_mark_eV": -4.4}, "In 5s": {"electrons_per_atom": 1.7, "centre_eV": -5.23, "lower_mark_eV": -7.3, "upper_mark_eV": -1.7}, "In 5p": {"electrons_per_atom": 2.9, "centre_eV": -2.19, "lower_mark_eV": -5.7, "upper_mark_eV": -0.4}}, "states_at_the_fermi_level_per_eV_per_atom": 0.36, "mean_states_per_eV_per_atom_in_ranges_from_the_fermi_level": {"−1.5 to 0 eV": 0.35, "−0.3 to 0 eV": 0.36, "0 to 0.3 eV": 0.38, "0 to 1.5 eV": 0.36}, "shares_at_the_fermi_level_percent": {"In 5p": 40, "In 5s": 6, "Au 5d": 2, "the rest": 52}, "states_at_the_fermi_level_per_eV_per_atom_of_its_element": {"Au 5d": 0.038, "In 5s": 0.092, "In 5p": 0.65}}, "structure": {"cell": {"a": 14.611, "b": 7.339, "c": 7.377}, "sites": [["Mg", "4a", 0, 0, 0], ["Mg", "16g", 0.118, 0.1613, 0.3361], ["Au", "8f", 0, 0.1384, 0.6382], ["In", "8d", 0.2152, 0, 0]], "relaxed_in": "r²SCAN", "starting_structure": "a calculated one from the Alexandria database"}, "ground_state": {"method": "r²SCAN", "program": "our DFT code", "energy_above_hull_meV_per_atom": 74, "magnetic_order": "none"}, "notes_on_the_results": {"notes": ["Within 1.5 eV of the Fermi level the density of states, per eV and atom and averaged over about 0.1 eV, is highest (0.41) at +0.10 eV. Within 1.5 eV of the Fermi level it is lowest (0.31) at −1.15 eV.", "The rest of the states lies in shells that aren't named, such as most elements' outer s, or in no orbital, as between the atoms. At the Fermi level it is so large that the named shells are a poor description. Most metals' empty p shells aren't projected on, so their neighbours' counts and shares take in part of that weight."]}, "run_times": {"this_property": ["Our DFT code, r²SCAN single point with density of states (18 atoms, 180 k-points, 900-point k-mesh for the density of states): 83 s on 16 vCPUs (Intel Xeon)."]}}